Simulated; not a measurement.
{"formula": "HfFeRhAl", "space_group": "F-43m", "property": "piezoelectric response", "method": {"name": "PBEsol+U (U = 3.5 eV on Fe), from the Berry phases and stresses of strained cells, the Born charges and the vibrations at Γ, at 0 K", "program": "dft", "known_error": "In our tests of r²SCAN on three crystals like wurtzite, d₃₃ was 2 to 20% from the measured one, and a soft crystal's coefficients, or those whose electrons' and atoms' parts largely cancel, can be much further off; none of those tests was on a magnet or was in PBEsol+U."}, "notes": ["The values leave out spin–orbit coupling.", "The remaining notes are on the crystal's structure and ground state.", "r²SCAN puts the magnetic metals Cr, Fe and Co too low in energy beside many of their compounds, so one that has been made can seem unstable, most of all where that element is among its competing phases.", "r²SCAN can choose the wrong magnetic order, or give one to a crystal that really has none."], "caution": "Some of these results are doubtful; see the notes after them.", "values": {"largest_longitudinal_e_C_per_m2": null, "largest_longitudinal_d_pC_per_N": null, "largest_shear_d_pC_per_N": null, "size_of_hydrostatic_d_pC_per_N": null, "largest_longitudinal_g_mV_m_per_N": null, "largest_thickness_coupling_k2_percent": null, "largest_shear_thickness_coupling_k2_percent": null, "largest_clamped_film_e31f_C_per_m2": null, "largest_harvesting_figure_GPa": null, "e_C_per_m2": null, "d_pC_per_N": null}, "structure": {"cell": {"a": 6.133}, "sites": [["Hf", "4a", 0, 0, 0], ["Fe", "4c", 0.25, 0.25, 0.25], ["Rh", "4d", 0.75, 0.75, 0.75], ["Al", "4b", 0.5, 0.5, 0.5]], "relaxed_in": "r²SCAN", "starting_structure": "a calculated one from the Open Quantum Materials Database"}, "ground_state": {"method": "r²SCAN", "program": "dft", "energy_above_hull_meV_per_atom": 60, "magnetic_order": "antiferromagnetic"}, "notes_on_the_results": {"notes": ["Those differ slightly, which adds to the error of any difference between the runs, and can by itself fail a check.", "No reliable coefficients were found. In r²SCAN the gap is under 0.3 eV, so the crystal was relaxed again in PBEsol+U, with a U of 3.5 eV on Fe. These results are for that crystal, and the structure that is given is the one from which it began. The new cell is 0.9% larger, and its gap on the k-mesh is 0.10 eV. A strained cell's Berry phase couldn't be found, as happens where a gap nearly closes.", "Its numbers would have been too unsure to count in any case. In PBEsol+U the gap is only 0.06 eV, under our limit of 0.1 eV, below which the response to a field may not be converged.", "The remaining notes are on the crystal's structure and ground state.", "Calculated moments can open a gap as narrow as this crystal's in one that is really a metal, as r²SCAN's do in TaSe₂, though a real gap may also be wider."]}, "run_times": {"this_property": ["r²SCAN+U single point, 8 runs (8 atoms, spin-polarised): from 7 s to 34 s (both of those: 108 k-points) on 4 vCPUs (Intel Xeon), summing to 2.1 min.", "r²SCAN+U single point (8 atoms, 864 k-points, spin-polarised): 8 s on 16 vCPUs (AMD EPYC).", "r²SCAN+U search for the lowest filling of the orbitals, 2 runs (8 atoms, 25 k-points, spin-polarised, light settings): 8 to 87 s each on 4 vCPUs (Intel Xeon).", "r²SCAN+U single point (8 atoms, 108 k-points, spin-polarised): 65 s on 4 vCPUs (Intel Xeon).", "r²SCAN+U relaxation (8 atoms, 196 k-points, spin-polarised, 5 steps): 21 s on 16 vCPUs (Intel Xeon).", "PBEsol+U single point, 9 runs (8 atoms, spin-polarised): from 6 s (49 k-points, light settings) to 33 s (108 k-points) on 4 vCPUs (Intel Xeon), summing to 2.1 min.", "PBEsol+U search for the lowest filling of the orbitals, 2 runs (8 atoms, 25 k-points, spin-polarised, light settings): 8 to 10 s each on 4 vCPUs (Intel Xeon).", "PBEsol+U single point, 4 runs (8 atoms, spin-polarised): from 22 s (49 k-points, light settings) to 76 s (108 k-points) on 4 vCPUs (Intel Xeon), summing to 2.5 min.", "PBEsol+U relaxation (8 atoms, 196 k-points, spin-polarised, 4 steps): 14 s on 4 vCPUs (Intel Xeon).", "PBEsol+U single point with band energies, 2 runs (8 atoms, 392 k-points, spin-polarised): 15 s (bands at 11 k-points) and 33 s (bands at 99 k-points) on 4 vCPUs (Intel Xeon).", "PBEsol+U DFPT Γ-point phonons, permittivity and Born charges with their ground state (8 atoms, 392 k-points, further k-points of its own for the field's response, spin-polarised): 2.7 min on 16 vCPUs (Intel Xeon).", "PBEsol+U single point with Berry-phase polarisation (8 atoms, 11×11×11 k-mesh, spin-polarised): 44 s on 16 vCPUs (AMD EPYC).", "PBEsol+U single point with Berry-phase polarisation, stopped by an error, 2 runs (8 atoms, 11×11×11 k-mesh, spin-polarised): 1.7 to 2.5 min each on 16 vCPUs (Intel Xeon).", "Together these used 2.9 vCPU-hours."]}}